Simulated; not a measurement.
{"formula": "Gd2W2O9", "space_group": "P2_1/c", "property": "band gap", "method": {"name": "HSE06, without phonons or spin–orbit coupling, but for the values that name the coupling", "program": "dft"}, "notes": ["HSE06's band edges were sought on its k-mesh, at points where the ground state's bands lie at or near their edges, and where its own levels pointed to a narrower gap. So a place that symmetry doesn't fix is usually taken from those bands, and is only rough.", "That is with the moments along c, and is only an estimate, since a magnet's band edges may be other states in the two methods.", "Coordinates of k are in the reciprocal axes of the conventional cell.", "The remaining notes are on the crystal's structure and ground state.", "r²SCAN can choose the wrong magnetic order, or give one to a crystal that really has none."], "caution": "The crystal's structure or ground state is in some doubt; see the notes after the results.", "values": {"band_gap_eV": 4.74, "gap_type": "direct", "valence_top_at": "near k = (0.07, 0.33, −0.07)", "conduction_bottom_at": "near k = (0.07, 0.33, −0.07)", "least_direct_gap_eV": 4.74, "band_gap_with_spin_orbit_eV": 4.71}, "structure": {"cell": {"a": 7.579, "b": 9.726, "c": 9.19, "beta": 107.8}, "sites": [["Gd", "4e", 0.2107, 0.0474, 0.43], ["Gd", "4e", 0.2723, 0.0574, 0.8429], ["W", "4e", 0.0765, 0.7231, 0.4633], ["W", "4e", 0.4336, 0.7551, 0.7657], ["O", "4e", 0.0037, 0.0933, 0.1806], ["O", "4e", 0.0538, 0.1047, 0.6075], ["O", "4e", 0.0919, 0.2062, 0.931], ["O", "4e", 0.2366, 0.6341, 0.1439], ["O", "4e", 0.2455, 0.6848, 0.8643], ["O", "4e", 0.273, 0.6208, 0.5801], ["O", "4e", 0.3955, 0.2136, 0.3362], ["O", "4e", 0.4433, 0.0927, 0.6553], ["O", "4e", 0.489, 0.1153, 0.0909]], "relaxed_in": "r²SCAN", "starting_structure": "a calculated one from the Materials Project"}, "ground_state": {"method": "r²SCAN", "program": "dft", "energy_above_hull_meV_per_atom": 0, "band_gap_eV": 3.65, "band_gap_with_spin_orbit_eV": 3.62, "magnetic_order": "antiferromagnetic", "kind_of_order_is_decided_in_this_method": false}, "notes_on_the_results": {"notes": ["The valence bands are as high at the zone-boundary point k = (0, 0.5, 0), to within 0.01 eV.", "The gap with spin–orbit coupling is HSE06's, less the 0.03 eV that the coupling takes from the gap in r²SCAN on this structure.", "The remaining notes are on the crystal's structure and ground state.", "Learned potentials relaxed some other structures of this formula and put them higher, and DFT didn't calculate them, so one may still be lower.", "The magnetic order is undecided, since the lowest states are too close to rank with confidence."], "on_the_method": {"known_error": "In our tests on 35 oxides of early transition metals to which it gave over 4 eV, HSE06's gap was always wider than the measured one, mostly an edge of absorption, by 1.0 eV on average."}}, "run_times": {"this_property": ["HSE06 single point with band energies (52 atoms, 8 k-points, bands at 6 k-points, spin-polarised): 2.2 min on 32 vCPUs (AMD EPYC)."]}}